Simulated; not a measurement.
{"formula": "TiPd4Au5", "space_group": "P-1", "property": "plasma frequency and Fermi velocity", "method": {"name": "r²SCAN", "program": "The DFT code and BoltzTraP2 26.3.1", "known_error": "In our tests on 28 metals, its plasma frequencies missed the measured ones by 13% in the median and were mostly too high, most of all in the magnets Fe and FeSn, at 1.7 and 2.6 times the measured."}, "notes": ["BoltzTraP2 interpolated the bands from 4862 irreducible k-points. The sums over the Fermi surface are at 300 K, without spin–orbit coupling. The plasma frequency is Drude's, unscreened. All electrons are taken to have one mean free path λ, which isn't calculated. Correlations that make electrons heavier are left out."], "structure": {"cell": {"a": 4.878, "b": 5.712, "c": 6.318, "alpha": 76.24, "beta": 75.33, "gamma": 75.19}, "sites": [["Ti", "1a", 0, 0, 0], ["Pd", "2i", 0.1956, 0.2876, 0.6129], ["Pd", "2i", 0.3918, 0.0986, 0.1958], ["Au", "1c", 0, 0.5, 0], ["Au", "2i", 0.2052, 0.801, 0.6034], ["Au", "2i", 0.3916, 0.6075, 0.2001]], "relaxed_in": "r²SCAN", "starting_structure": "a calculated one from the Alexandria database"}, "values": {"plasma_frequency_eV": 3.41, "rms_fermi_velocity_1e5_m_per_s": 3.71, "resistivity_times_mean_free_path_1e-16_ohm_m2": 17.7, "lowest_plasma_frequency_eV": 2.74, "highest_plasma_frequency_eV": 4.07, "resistivity_times_mean_free_path_along_best_axis_1e-16_ohm_m2": 13.1, "resistivity_times_mean_free_path_along_worst_axis_1e-16_ohm_m2": 23.7}, "ground_state": {"method": "r²SCAN", "program": "dft", "energy_above_hull_meV_per_atom": 36, "magnetic_order": "none"}, "notes_on_the_results": {"notes": ["The plasma frequency is 4.07 eV at 8° from [110], 3.29 at 13° from [1−10] and 2.74 at 11° from the normal to the ab plane, with a root mean square of 3.41. On their own k-mesh, these sums have 0.52 states per eV and atom at the Fermi level.", "The resistivity times λ is 13.1 × 10⁻¹⁶ Ω m² at 18° from [110], 19.4 at 8° from [1−10] and 23.7 at 11° from c, with a harmonic mean of 17.7."]}, "run_times": {"this_property": ["r²SCAN single point with band energies, 12 runs (10 atoms, 288 k-points): from 17 s (bands at 320 k-points) to 39 s (bands at 911 k-points) on 16 vCPUs (AMD EPYC), summing to 5.9 min.", "BoltzTraP2, band interpolation and Boltzmann transport, 3 runs (10 atoms, 5 bands): from 3 s (244 irreducible k-points) to 14 s (1,822 irreducible k-points) on 4 vCPUs (Intel Xeon), summing to 22 s.", "BoltzTraP2, band interpolation and Boltzmann transport (10 atoms, 5 bands, 4,862 irreducible k-points): 48 s on 32 vCPUs (Intel Xeon).", "Together these used 2.0 vCPU-hours."]}}